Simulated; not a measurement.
{"formula": "GeTe", "space_group": "Fm-3m", "property": "the electronic and static permittivities, Born charges and optical vibrations at Γ", "method": {"name": "the dielectric response, starting from the crystal as relaxed in HSE06", "program": "our DFT code", "run_in": "HSE06", "as_run": ["Our DFT code calculated the response to a field and the vibrations at Γ by perturbation theory in HSE06, for the relaxed crystal."], "by_quantity": ["birefringence: HSE06, of the electrons alone, at long wavelengths; in size", "refractive index: HSE06, of the electrons alone, at long wavelengths"], "in_general": "Perturbation theory gives the electronic permittivity and, except in most magnets, the Born charges. Where it can't take the ground state's functional, another stands in. Harmonic vibrations give the ions' part. Against measurements, r²SCAN's electronic permittivity was typically 5% off (HSE06's 2%), at worst 31% high or 66% low, and the top frequency 3%. Across 120 crystals, r²SCAN's static permittivity was typically 4% off below 20, and 21% above. Our DFT code gives the electrons' response and force constants. A repeat uses VASP. Our own scripts take slopes where runs give only forces or Berry phases, impose symmetry and sum rules, find the modes, and apply Gonze and Lee's formulas.", "caveats": ["At room temperature the crystal is rhombohedral, so a measurement may be of that form and not of this one."]}, "notes": ["Our DFT code calculated the response to a field and the vibrations at Γ by perturbation theory in HSE06, for the relaxed crystal."], "caution": "Some of these results are doubtful; see the notes after them.", "structure": {"cell": {"a": 5.954}, "sites": [["Ge", "4a", 0, 0, 0], ["Te", "4b", 0.5, 0.5, 0.5]], "relaxed_in": "HSE06", "starting_structure": "a calculated one from the Materials Project"}, "values": {"electronic_permittivity": 65.25, "static_permittivity": null, "refractive_index": 8.078, "birefringence": 0, "lowest_optical_vibration_at_Γ_in_cm⁻¹": -120, "highest_vibration_at_Γ_without_the_longitudinal_shift_in_cm⁻¹": -120, "highest_vibration_at_Γ_with_the_longitudinal_shift_in_cm⁻¹": 126}, "notes_on_the_results": {"notes": ["Electronic permittivity ε∞, with the ions held: 65.25. Well below the gap and above the vibrations, the mean gives a refractive index of 8.078.", "Born charges in e, as means over directions: Ge +9.91, Te −9.91.", "The static permittivity is too unsure to count as a result. A vibration at Γ is imaginary, at 120i cm⁻¹, so in HSE06 the crystal would distort, unless zero-point motion or heat holds it. The ions' response holds only at a minimum. Moving the atoms along the vibration at 120i cm⁻¹ would lower the space group to I4mm, R3m or Imm2, or further, depending on how its components are combined. From the electrons and the real vibrations alone, the static permittivity would be 65.3.", "Optical vibrations at Γ, without the longitudinal shift, in cm⁻¹: 120i* (×3). Those marked * are infrared-active. With the field that a long polar wave brings, the highest frequency in any direction is 126 cm⁻¹."], "on_the_method": {"caveats": ["The static permittivity is too unsure to count as a result. A vibration at Γ is imaginary, at 120i cm⁻¹, so in HSE06 the crystal would distort, unless zero-point motion or heat holds it."]}}, "run_times": {"this_calculation": ["Our DFT code, HSE06 DFPT Γ-point phonons with their ground state (2 atoms, 9×9×9 k-mesh): 36 s on 32 vCPUs (AMD EPYC).", "Our DFT code, HSE06 single point (2 atoms, 5×5×5 k-mesh): 3 s on 16 vCPUs (AMD EPYC).", "Our DFT code, HSE06 DFPT permittivity and Born charges with their ground state (2 atoms, 5×5×5 k-mesh, 16×16×16 non-uniform k-mesh for the field's response in a reduced basis, 3×3×3 k-mesh for the exact exchange in that response): 74 s on 16 vCPUs (AMD EPYC).", "Together these used 40 vCPU-minutes."]}}